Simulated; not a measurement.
{"formula": "AgZnGaTe3", "space_group": "Cm", "property": "Seebeck coefficient against doping and temperature", "of": {"carriers": "holes"}, "method": {"name": "Boltzmann equation at a constant relaxation time, on r²SCAN's bands with spin–orbit coupling and without rVV10", "program": "The DFT code and BoltzTraP2 26.3.1", "known_error": "In our tests on 18 doped crystals with gaps under 1 eV in r²SCAN, it missed 76 measured coefficients by 24 μV/K in the median, and nine in ten by under 100."}, "notes": ["BoltzTraP2 interpolated the bands from 600 k-points that symmetry leaves distinct, and misses further points near the edges by about 1 meV.", "The undoped values hang on the gap, and the coefficient above all on the assumption that electrons and holes have the same relaxation time. At 300 K they hold only for a perfect crystal, since a real one's defects can outnumber so few carriers.", "Each mass is that of one parabolic band with as many holes and the same conductivity or Seebeck coefficient. Those are of the holes alone, and count the undoped crystal's own among them.", "While one sign of carrier conducts, the coefficient depends on how the relaxation time changes with energy, and not on its length. The second set of values has scattering in proportion to the density of states, which in doped crystals missed measurements by more, nearly always falling short, and sometimes had the wrong sign.", "The highest power factor is sought among the dopings of 10¹⁷ to 10²¹ per cm³ that give the coefficient the carriers' own sign, and leave the Fermi level within 0.5 eV of the gap.", "Doping only moves the Fermi level in the static crystal's bands, which is crude at 10²¹ per cm³. Phonon drag and polarons are left out, and whether the crystal can be so doped or so heated isn't calculated.", "The remaining notes are on the crystal's structure and ground state.", "r²SCAN+rVV10 puts Cu's and Ag's filled d levels too high, so such a compound's gap is typically 0.6 to 1.1 eV too narrow, and can close.", "With spin–orbit coupling a gap in r²SCAN+rVV10 is usually too narrow, so it needn't be nearer the real one than the gap without."], "caution": "Some of these results are doubtful; see the notes after them.", "structure": {"cell": {"a": 14.475, "b": 4.325, "c": 6.264, "beta": 115.54}, "sites": [["Ag", "2a", 0, 0, 0], ["Zn", "2a", 0.3327, 0, 0.3272], ["Ga", "2a", 0.6645, 0, 0.6748], ["Te", "2a", 0.1719, 0, 0.4286], ["Te", "2a", 0.4971, 0, 0.7254], ["Te", "2a", 0.8269, 0, 0.0819]], "relaxed_in": "r²SCAN+rVV10", "starting_structure": "a calculated one, made by putting other elements into a structure from the Materials Project or the Crystallography Open Database and relaxing it with the learned potential PET-OMat"}, "values": {"net_doping_per_cm3": [1e+18, 1e+19, 1e+20, 1e+21], "seebeck_coefficient_microvolt_per_K": {"300 K": [421, 243, 116, 25], "600 K": [418, 361, 185, 50], "900 K": [-67, 303, 230, 73]}, "seebeck_coefficient_with_scattering_by_density_of_states_microvolt_per_K": {"300 K": [293, 121, 44, 7], "600 K": [-68, 237, 107, 19], "900 K": [-221, -16, 149, 35]}, "seebeck_coefficient_by_axis_microvolt_per_K": {"best conducting": {"300 K": [423, 245, 118, 23], "600 K": [465, 362, 186, 48], "900 K": [8, 332, 229, 71]}, "second": {"300 K": [428, 249, 117, 24], "600 K": [362, 363, 187, 42], "900 K": [-142, 270, 228, 60]}, "third": {"300 K": [347, 168, 42, 87], "600 K": [-176, 287, 168, 137], "900 K": [-339, -126, 278, 172]}}, "conductivity_over_relaxation_time_1e18_per_ohm_m_s": {"300 K": [0.086, 0.8, 6.0, 38], "600 K": [0.072, 0.6, 5.4, 37], "900 K": [0.4, 0.61, 4.8, 35]}, "conductivity_over_relaxation_time_by_axis_1e18_per_ohm_m_s": {"best conducting": {"300 K": [0.2, 1.9, 15, 90], "600 K": [0.17, 1.5, 13, 87], "900 K": [0.78, 1.4, 12, 83]}, "second": {"300 K": [0.045, 0.42, 3.3, 21], "600 K": [0.041, 0.33, 2.9, 20], "900 K": [0.27, 0.35, 2.6, 18]}, "third": {"300 K": [0.0094, 0.073, 0.25, 2.9], "600 K": [0.0093, 0.034, 0.22, 3.4], "900 K": [0.14, 0.07, 0.25, 3.9]}}, "undoped_seebeck_coefficient_microvolt_per_K": {"300 K": -363, "600 K": -192, "900 K": -138}, "undoped_seebeck_coefficient_with_scattering_by_density_of_states_microvolt_per_K": {"300 K": -690, "600 K": -340, "900 K": -224}, "undoped_seebeck_coefficient_by_axis_microvolt_per_K": {"best conducting": {"300 K": -131, "600 K": -74, "900 K": -72}, "second": {"300 K": -545, "600 K": -296, "900 K": -204}, "third": {"300 K": -732, "600 K": -452, "900 K": -338}}, "undoped_conductivity_over_relaxation_time_1e18_per_ohm_m_s": {"300 K": 0.00023, "600 K": 0.05, "900 K": 0.42}, "undoped_conductivity_over_relaxation_time_by_axis_1e18_per_ohm_m_s": {"best conducting": {"300 K": 0.00036, "600 K": 0.088, "900 K": 0.8}, "second": {"300 K": 0.00019, "600 K": 0.038, "900 K": 0.29}, "third": {"300 K": 0.00014, "600 K": 0.025, "900 K": 0.17}}, "undoped_carriers_of_each_sign_per_cm3": {"300 K": 670000000000000.0, "600 K": 2.3e+17, "900 K": 2.6e+18}, "fermi_level_below_the_valence_band_top_eV": {"300 K": [-0.05, 0.01, 0.11, 0.36], "600 K": [-0.19, -0.07, 0.07, 0.35], "900 K": [-0.26, -0.17, 0.02, 0.34]}, "conductivity_mass_in_electron_masses": {"300 K": [0.33, 0.35, 0.47, 0.74], "600 K": [0.46, 0.47, 0.52, 0.76], "900 K": [0.55, 0.55, 0.58, 0.8]}, "seebeck_mass_in_electron_masses": {"300 K": [0.57, 0.64, 0.93, 0.82], "600 K": [0.82, 0.84, 0.91, 0.83], "900 K": [0.88, 0.88, 0.9, 0.84]}, "highest_power_factor_over_relaxation_time_1e10_W_per_m_K2_s": {"300 K": 8.2, "600 K": 19, "900 K": 29}, "doping_at_that_power_factor_per_cm3": {"300 K": 1e+20, "600 K": 2e+20, "900 K": 3e+20}, "seebeck_coefficient_at_that_power_factor_microvolt_per_K": {"300 K": 113, "600 K": 154, "900 K": 161}, "gap_of_these_bands_eV": 0.42}, "ground_state": {"method": "r²SCAN+rVV10", "program": "dft", "energy_above_hull_meV_per_atom": 17, "magnetic_order": "none"}, "notes_on_the_results": {"notes": ["The undoped crystal's own electrons and holes change the coefficient by 10 μV/K or more up to 10¹⁸ per cm³ at 600 K and up to 10¹⁹ at 900 K, and the second set's often at heavier doping and lower temperature too. Those values, of which some even have their sign reversed, hang on the gap, and on giving electrons and holes the same relaxation time. r²SCAN usually makes a gap too narrow. HSE06 gives these bands a gap of 0.83 eV.", "The bands have a gap of 0.42 eV, against a gap of 0.53 eV without spin–orbit coupling.", "Within 0.3 eV of their top, the valence bands have maxima at Γ (one valley).", "The values without an axis are for grains of all orientations side by side. In so low a symmetry the axes are the conductivity's principal ones, which are found anew at each doping and temperature. It can conduct under 5% as well along the third as it does at best, so the coefficient there is of little use, and a few carriers of the other sign can set it."]}, "run_times": {"this_property": ["r²SCAN single point, 2 runs (6 atoms): 7 s (48 k-points) and 25 s (192 k-points) on 4 vCPUs (Intel Xeon).", "r²SCAN single point with band energies, 2 runs (6 atoms, 135 k-points): 16 s (bands at 16 k-points) and 43 s (bands at 204 k-points) on 4 vCPUs (Intel Xeon 6975P-C).", "r²SCAN+SOC single point with band energies, 4 runs (6 atoms, 120 k-points): from 27 s (bands at 60 k-points) to 61 s (bands at 257 k-points) on 16 vCPUs (AMD EPYC), summing to 2.8 min.", "BoltzTraP2, band interpolation and Boltzmann transport (6 atoms, 8 bands, 600 irreducible k-points): 21 s on 4 vCPUs (AMD EPYC).", "BoltzTraP2, band interpolation and search for valleys (6 atoms, 8 bands, 600 irreducible k-points): 18 s on 4 vCPUs (AMD EPYC).", "Together these used 54 vCPU-minutes."]}}